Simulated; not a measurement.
{"defect": "a regular Si atom, as a place where a carrier may trap itself", "place": "2.4 Å into the amorphous SiO₂ from interface 1, the upper (001) face of Si under SiO₂", "stack": "HfO₂/SiO₂ on Si(001)", "series": ["regular sites of one stack as traps, in a stack of HfO₂/SiO₂ on Si(001)"], "model": "The clean cell has 289 atoms and is 10.9 × 10.9 Å in the plane. It repeats 16 Å of Si, 6 Å of amorphous SiO₂, 10 Å of amorphous HfO₂ and 6 Å of amorphous SiO₂, with no vacuum. The cell is a periodic stack of 16 Å of Si(001), at its own r²SCAN lattice in the plane, and 10 Å of amorphous HfO₂, of about 9.5 g/cm³, with 6 Å of amorphous SiO₂ between them on each side. The channel's two faces have 24 Si–O and 4 Si–H bonds, and 2 Si–Si between their own atoms. The film has just enough oxygen to close every shell. The learned potentials NEP89 and PET-MAD melted the film and cooled it over about 160 ps, with restraints that kept the faces' chosen bonds, the layers and a small dipole, and kept it from crystallising. It was chosen from several such quenches for a clean gap and a weak field in the channel, in r²SCAN. r²SCAN made and undid 24 defects in it, to let it settle, and relaxed its atoms and its period. A real interface has many local structures, and this is only one model.", "method": "Plane-wave PAW DFT in our DFT code, with waves that fade out about a cutoff of 510 eV and end at 561, the one k-point (¼, ¼, ¼) and 0.01 eV of Gaussian smearing. The meta-GGA r²SCAN and the screened hybrid HSE06 each relaxed all the atoms, at a fixed lattice. The learned potential PET-MAD, which knows no charge, relaxed 40 starts near this site and proposed 8 forms. Rough neutral single points, and then the relaxed states' orbitals, suggested which charges could be stable with the Fermi level between about -1.6 and 2.7 eV on HSE06's scale below. No charge past ±4 was tried, nor past ±2 in a cell that differs from the clean one only by an O atom or an added H. r²SCAN relaxed the likeliest forms, and some that were built by rule, with the charge 0 or −1. In each charge that it held, it also relaxed any new form among the lowest two that another learned potential found from those forms and 32 or more distortions. That search had two rounds, whose starts and forms are counted together, repeats included. The second had more and other distortions, and handed up to twice as many forms to r²SCAN. HSE06 relaxed the lowest of them and further starts, with the charge 0 or −1. Each charge's lowest state was then solved again, in every functional, with a free spin and a search for lower electronic states. A charge counts only if it stays at the defect. Its periodic images are removed by this study's own solution of Komsa and Pasquarello's model, with a Gaussian charge and a fitted dipole between layers of calculated permittivity, lined up at the far atoms. As a check, HSE06 relaxed each state again in a cell of twice the area, without that search. A layer's band edges are calculated apart, in the same functional on a k-mesh, and lined up by the potential at its inner atoms. They are the bulk material's, and lack a thin layer's confinement, though a monolayer's are those of the lone sheet. A crystal's have r²SCAN's shift from spin–orbit coupling, which nothing else has, and a glass's lie in the tails of its bands. No energy has vibrations or temperature.", "known_errors": "Against 10 measured levels of dangling bonds at Si and SiC under SiO₂, HSE06 was 0.58 eV off on average (28% of the gap). That failed our check, as it did no better between like cases than predicting no change. On Si its +1/0 levels were on average 0.31 eV too low (28%), and its 0/−1 levels 0.13 eV too high (12%). On SiC those of a C adatom over a second-layer C, which may not be the measured centre, were 2.01 eV too high (62%). Against 46 measured levels of main-group defects in bulk crystals, placed in the middle of such stacks' channels, HSE06 gave a value for 43, and was 0.13 eV off on average (7% of the gap). That missed our marks, but beat predicting no change between like cases. Against 24 measured levels of transition metals placed likewise, HSE06 was 0.18 eV off on average (13% of the gap). That passed our check. Against 9 measured levels in insulators, which are less surely assigned, HSE06 gave a value for 7, and was 0.54 eV off on average (8% of the insulator's calculated gap), mostly too low. That missed our marks, but beat predicting no change between like cases. Against 36 measured valence offsets at insulators, HSE06 was 0.73 eV off on average (36% of their size), mostly too low. That missed our marks, but beat predicting no change between like cases. HSE06's isotropic hyperfine couplings were a median of 22% from 9 measured ones. That missed our marks, but beat predicting no change between like cases. This stack's HSE06 barrier for holes from Si into amorphous SiO₂, as a mean over its interfaces, is 0.61 eV (14%) under the median of 4 laboratories' measurements. This stack's HSE06 barrier for holes from amorphous HfO₂ into amorphous SiO₂, as a mean over its interfaces, is 0.54 eV (53%) under the median of 2 laboratories' measurements. This stack's HSE06 barrier for electrons from the valence edge of Si into amorphous SiO₂, as a mean over its interfaces, is 0.63 eV (15%) under the median of 2 laboratories' measurements. A 4×4 k-mesh moved r²SCAN's formation energies of seven defects by up to 0.03 eV (about 1%) in a stack on Si that is 12 Å wide, and a Si vacancy's by 0.18 eV (about 5%) in one of 11 Å. The search for forms had one round unless the method says two, and it can miss a lower one, above all in a glass. After one round, a harder search put some charge over 0.1 eV lower in r²SCAN in 18 of 70 random defects, by 0.55 eV on average (19% of those formation energies) and up to 1.3. After two, a third round did so in 8 of 50 others, by 0.47 eV on average (23% of those formation energies) and up to 1.0. A state with fewer than two unpaired electrons had our DFT code's light search for lower electronic states, and its standard one lowered none of 180 such states. In 139 defects, VASP's r²SCAN levels on the same structures differed by 0.02 eV on average (0.8% of the first layer's HSE06 gap).", "notes": ["The clean stack has this site as it stands, so the formation energies are only those of charging or reshaping it.", "None of the other charges that were tried gave HSE06 a deep level in that range. This cell can't show a shallow level.", "The defect may have further levels in its own layer's wider gap, since a charge whose orbital lies in the bands of Si can't be kept on it here."], "conventions": "Edges, levels and orbitals count from each functional's own valence edge of Si, where that layer comes nearest to the defect. A formation energy has the Fermi level there. Atoms keep their numbers in the clean stack. The near atoms' places count from the defect's centre, with z across the layers. Each is at its periodic image nearest that, so a bond may cross the cell's edge. An IAO charge is an atom's charge in our DFT code's intrinsic atomic orbitals.", "the_site_in_the_clean_stack_in_HSE06": {"atoms": [{"atom": "Si160", "bonds_angstrom": ["O 1.606", "O 1.614", "O 1.620", "O 1.630"], "bond_angles_degrees": [102.2, 106.4, 106.5, 106.7, 114.3, 121.1], "iao_charge": 1.84}]}, "band_edges_eV": {"HSE06": {"Si": {"valence": 0.0, "conduction": 1.13}, "amorphous SiO₂": {"valence": -3.78, "conduction": 3.69}, "amorphous HfO₂": {"valence": -3.2, "conduction": 2.36}}, "HISS": {"Si": {"valence": 0.0, "conduction": 1.41}, "amorphous SiO₂": {"valence": -4.28, "conduction": 4.26}, "amorphous HfO₂": {"valence": -3.63, "conduction": 2.73}}, "TASK": {"Si": {"valence": 0.0, "conduction": 1.0}, "amorphous SiO₂": {"valence": -3.55, "conduction": 4.95}, "amorphous HfO₂": {"valence": -2.93, "conduction": 2.39}}, "r²SCAN": {"Si": {"valence": 0.0, "conduction": 0.76}, "amorphous SiO₂": {"valence": -3.19, "conduction": 3.18}, "amorphous HfO₂": {"valence": -2.68, "conduction": 1.77}}, "G₀W₀ from HSE06, in the bulk crystal, on HSE06's scale, with no like correction to the defect's levels": {"known_error": "G₀W₀'s edges aren't shown to be better than the hybrids'. It has no vertex terms or vibrations, its gap of Si is 1.41 eV, or 26% over the 1.12 measured at room temperature, and a start from r²SCAN made seven crystals' gaps 6 to 15% narrower.", "Si": {"valence": -0.55, "conduction": 0.86}}}, "lowest held charges as the Fermi level rises through the gap of Si": {"HSE06": ["0"], "HISS": ["0"], "TASK": ["0"], "r²SCAN": ["0"]}, "charge_states": [{"charge": "0", "formation_energy_eV": {"HSE06": 0.0, "HISS": 0.0, "r²SCAN": 0.0}, "in_HSE06": {"net_spin_moment_mu_B": 0, "atoms": [{"atom": "Si160", "bonds_angstrom": {"O106": 1.606, "O220": 1.614, "O169": 1.619, "O236": 1.63}, "bond_angles_degrees": [102.2, 106.4, 106.5, 106.7, 114.3, 121.1], "iao_charge": 1.84, "iao_charge_in_the_clean_stack": 1.84}], "largest_move_of_a_host_atom_angstrom": {"within 5 Å": 0.0, "beyond": 0.0}, "included_correction_for_periodic_images_eV": 0.0, "near_atoms_angstrom": {"Si160": [0.0, 0.0, 0.0], "O106": [-0.19, 0.76, -1.4], "O220": [1.16, -1.1, -0.22], "O169": [0.63, 0.92, 1.18], "O236": [-1.49, -0.43, 0.5], "Si282": [1.06, 0.55, 2.69], "Si119": [-2.73, -1.25, -0.17], "Si95": [0.54, 1.12, -2.81], "O101": [-2.27, -1.31, -1.72], "Si251": [2.55, -1.92, -0.12], "O127": [-0.04, -0.47, 3.33], "O99": [1.75, 2.12, -2.37], "O120": [-2.65, -2.73, 0.44], "O190": [2.5, -0.1, 2.98], "O289": [2.16, -3.14, 0.85], "O139": [1.05, 2.02, 3.39], "O237": [3.9, -1.15, 0.36]}}, "change of HSE06's formation energy in a cell of twice the area, eV": 0.0}], "charges_tried_and_not_held": {"HSE06": {"−1": "an electron lay in the stack's own empty states, wholly or in part"}, "r²SCAN": {"−1": "an electron lay in the stack's own empty states, wholly or in part"}}, "run_times": ["r²SCAN relaxation in our DFT code, 5 runs (289 atoms): 156 to 1,263 s each on 16 vCPUs (AMD EPYC, AMD EPYC 9755, Intel Xeon, Intel Xeon 6975P-C).", "search of the defect's forms with the learned potential PET-MAD, 2 runs (289 atoms): 546 to 845 s each on 16 vCPUs (AMD EPYC).", "r²SCAN single point with a search for lower states in our DFT code, 2 runs (289 atoms): 184 to 407 s each on 32 vCPUs (AMD EPYC, Intel Xeon).", "r²SCAN rough single points on the proposed forms in our DFT code (289 atoms): 399 s on 16 vCPUs (Intel Xeon).", "relaxations with a learned potential, and not DFT, 2 runs (289 atoms): 7 to 13 s each on one shared H100.", "HSE06 relaxation in our DFT code, 3 runs (289 atoms): 481 to 2,837 s each on 32 vCPUs (AMD EPYC).", "HSE06 single point with a search for lower states in our DFT code, 2 runs (289 atoms): 74 s each on one H100.", "HISS single point with a search for lower states in our DFT code (289 atoms): 101 s on one H100.", "HISS single point with a search for lower states in our DFT code (289 atoms): 100 s on one H200.", "TASK single point with a search for lower states in our DFT code (289 atoms): 20 s on one H100.", "TASK single point with a search for lower states in our DFT code (289 atoms): 215 s on 32 vCPUs (AMD EPYC).", "HSE06 relaxation in our DFT code (578 atoms): 81 s on one H200.", "HSE06 relaxation in our DFT code (578 atoms): 40 s on one H100."]}